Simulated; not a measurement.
{"formula": "AgFeO2", "space_group": "R-3m", "property": "Raman spectrum", "method": {"name": "harmonic modes at Γ, from force constants by displacements in r²SCAN+U", "program": "The DFT code, with our own scripts for the modes and their symmetries", "known_error": "In our tests on 11 magnets with a gap, ten of them with a U, half of 62 measured Raman lines were met within 1.2%, and nine in ten within 3.8%."}, "notes": ["Only a few kinds of bond are examined in naming a mode's motion, so it may also stretch others.", "The magnetic order has less symmetry than the atoms, and the modes are averaged over its domains, so any splitting that it causes is left out.", "Scattering by magnons is left out.", "The remaining notes are on the crystal's structure and ground state.", "In our tests on oxides, the gap in r²SCAN with a U missed measured ones by 0.5 eV on average, and was about as often too wide as too narrow.", "r²SCAN+U can choose the wrong magnetic order, or give one to a crystal that really has none."], "caution": "The crystal's structure or ground state is in some doubt; see the notes after the results.", "structure": {"cell": {"a": 3.043, "c": 18.672}, "sites": [["Ag", "3a", 0, 0, 0], ["Fe", "3b", 0, 0, 0.5], ["O", "6c", 0, 0, 0.1118]], "relaxed_in": "r²SCAN+U (U = 2.5 eV on Fe)", "starting_structure": "a measured one from the Crystallography Open Database"}, "values": {"lines_allowed_by_symmetry": 2, "strongest_line_cm-1": null, "strongest_line_percent_of_area": null, "strongest_line_efficiency_1e-9_per_cm_per_sr": null, "total_efficiency_1e-9_per_cm_per_sr": null, "lines": [{"frequency_cm-1": 351, "symmetry": "Eg", "kinetic_energy_and_motion": "O 100%; stretches Fe–O"}, {"frequency_cm-1": 633, "symmetry": "A1g", "kinetic_energy_and_motion": "O 100%; stretches Ag–O and Fe–O"}], "optical_modes_by_where_symmetry_allows_them": {"Raman": "A1g + Eg", "infrared": "2A2u + 2Eu"}}, "ground_state": {"method": "r²SCAN+U", "program": "dft", "energy_above_hull_meV_per_atom": 0, "magnetic_order": "antiferromagnetic"}, "notes_on_the_results": {"notes": ["The lines' areas aren't calculated. The DFT code gives a magnet's only in a GGA, and in PBEsol without a U this one has no gap, or almost none.", "A separate calculation of its harmonic spectrum, by frozen waves, found no imaginary mode at its own wavevectors.", "The remaining notes are on the crystal's structure and ground state.", "In its magnetic order, a distortion strains the crystal by up to 0.2%, which is averaged out in the structure that is given."]}, "run_times": {"this_property": ["r²SCAN+U finite-difference Γ-point phonons with their ground state (16 atoms, 81 k-points, spin-polarised): 3.3 min on 16 vCPUs (AMD EPYC).", "PBEsol single point (16 atoms, 48 k-points, spin-polarised): 14 s on 4 vCPUs (AMD EPYC).", "Together these used 54 vCPU-minutes."]}}